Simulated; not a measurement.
{"formula": "Tm2NiSn6", "space_group": "Cmmm", "property": "Mössbauer parameters", "of": {"nucleus": "119Sn"}, "method": {"name": "r²SCAN", "program": "our DFT code", "known_error": "In our tests its isomer shifts missed 27 measured ones by 0.12 mm/s on average, and its splittings were typically a quarter off, and too large for tin(II)."}, "notes": ["The parameters are for atoms at rest. Velocities are for the γ ray of 23.87 keV. The splitting has the sign of eQVzz, for the excited level's tabulated quadrupole moment Q of −132 mb (Stone, IAEA, INDC(NDS)-0833, 2021). A site's number counts its element's sites in the structure's order.", "The isomer shift is against CaSnO₃ or SnO₂, from the density at the nucleus by a straight line that is fitted to the measured shifts of 27 sites. How well it ranks similar crystals hasn't been tested. Any hyperfine field from the 4f moments of Tm is left out.", "Spin–orbit coupling is left out, which can move the gradients at and beside Sn. In our tests it moved some heavy elements' by next to nothing, and Bi's in Bi₂Se₃ by over half.", "Where the asymmetry is near 1, the signs and Vzz's axis say little.", "The remaining notes are on the crystal's structure and ground state.", "Tm is calculated as trivalent, with its 4f electrons held in the core, so their moment and levels are left out. Its PAW file is pslibrary's, regenerated with an added f projector that was set by agreement with VASP.", "The ground state's values with spin–orbit coupling are our DFT code's without it, plus the changes that VASP finds in r²SCAN, since our DFT code can't add it with our PAW files that hold 4f electrons in the core."], "structure": {"cell": {"a": 4.307, "b": 22.588, "c": 4.363}, "sites": [["Tm", "4i", 0, 0.1765, 0], ["Ni", "2c", 0.5, 0, 0.5], ["Sn", "4i", 0, 0.4309, 0], ["Sn", "4j", 0, 0.0699, 0.5], ["Sn", "4j", 0, 0.2942, 0.5]], "relaxed_in": "r²SCAN", "starting_structure": "a calculated one from the Materials Project"}, "values": {"sites": {"Sn1": {"isomer_shift_mm_per_s": 2.03, "quadrupole_splitting_mm_per_s": 0.57, "Vzz_1e21_V_per_m2": -6.07, "asymmetry": 0.89, "Vzz_axis": "along b"}, "Sn2": {"isomer_shift_mm_per_s": 2.04, "quadrupole_splitting_mm_per_s": -0.63, "Vzz_1e21_V_per_m2": 6.89, "asymmetry": 0.83, "Vzz_axis": "along c"}, "Sn3": {"isomer_shift_mm_per_s": 2.1, "quadrupole_splitting_mm_per_s": 1.52, "Vzz_1e21_V_per_m2": -16.2, "asymmetry": 0.92, "Vzz_axis": "along c"}}, "mean_isomer_shift_mm_per_s": 2.06}, "ground_state": {"method": "r²SCAN", "program": "our DFT code", "energy_above_hull_meV_per_atom": 0, "magnetic_order_without_4f_moments": "none"}, "notes_on_the_results": {"notes": ["By Löwdin's projections, Sn1's valence shell holds 1.42 s and 2.67 p electrons, of which the p orbital along the axis of Vzz holds 0.96 electrons, and the two across it 0.86 each on average; Sn2's valence shell holds 1.43 s and 2.67 p electrons, of which the p orbital along the axis of Vzz holds 0.83 electrons, and the two across it 0.92 each on average; Sn3's valence shell holds 1.40 s and 2.82 p electrons, of which the p orbital along the axis of Vzz holds 1.10 electrons, and the two across it 0.86 each on average. These counts move charge from anions to cations, so they compare only between sites with like neighbours, and to about 0.03 electron. In our tests such counts followed large changes of a gradient, but not always those of about 10%. In a few test crystals an s electron was worth about +3.6 mm/s of shift, and a p electron −0.4."]}, "run_times": {"this_property": ["Our DFT code, r²SCAN single point with electric field gradients, 2 runs (9 atoms): 18 s (880 k-points) and 34 s (1,980 k-points) on 16 vCPUs (AMD EPYC).", "Our DFT code, r²SCAN single point (9 atoms, 480 k-points): 40 s on 4 vCPUs (AMD EPYC).", "Together these used 17 vCPU-minutes."]}}